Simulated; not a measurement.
{"formula": "Rb2NaAmCl6", "space_group": "C2/m", "property": "Bader charges", "method": {"name": "r²SCAN+rVV10, with Bader's analysis of the density", "program": "our DFT code", "known_error": "In our tests on over 100 crystals, our DFT code's and VASP's mean charges of an element differed by 0.01 e in the median, and by about 0.3 e at most, in perchlorates, where our DFT code's match a calculation with all the electrons."}, "notes": ["A Bader charge is not an oxidation state: in a salt it's usually smaller, and in an alloy it also counts how the atoms share the space.", "Our own script averages the atoms' charges, and gives any maximum of the density on a bond between two like atoms of a non-metal or metalloid to those atoms.", "The values leave out spin–orbit coupling.", "The remaining notes are on the crystal's structure and ground state.", "Nearly all the compounds of Am from which the hull is built are copies of like elements' compounds, so a missing competing phase is likelier than usual.", "A partly filled 5f shell has several states in r²SCAN, and a calculation can end in one that is up to 0.1 eV per atom above the lowest, with another gap and another ranking of the magnetic orders. An order of the 5f electrons can distort a crystal far more here than it really does: in our tests it strained a cubic one by 3.5%. In our tests against measurement, r²SCAN bound trivalent americium too weakly, by about 0.8 eV for each Am atom, and tetravalent by 0.4. So it can make americium divalent where it really isn't.", "The ground state's moments on americium are the spins alone, without the orbital moments that spin–orbit coupling brings. In trivalent americium, the usual kind, the orbital moment cancels the spin, so americium may really have no moment.", "r²SCAN puts the filled 5f levels of americium too high and the empty ones too low, so the real gap may be much wider than r²SCAN's, as it was by 1.5 to 2 eV in our tests of three dioxides.", "With spin–orbit coupling a gap in r²SCAN+rVV10 is usually too narrow, so it needn't be nearer the real one than the gap without.", "r²SCAN+rVV10 can choose the wrong magnetic order, or give one to a crystal that really has none."], "caution": "The crystal's structure or ground state is in some doubt; see the notes after the results.", "values": {"mean_charges_e": {"Rb": 0.88, "Na": 0.88, "Am": 2.01, "Cl": -0.78}, "mean_basin_volumes_Å3": {"Rb": 29.7, "Na": 8.7, "Am": 19.4, "Cl": 35.1}}, "structure": {"cell": {"a": 13.027, "b": 7.371, "c": 7.691, "beta": 126.04}, "sites": [["Rb", "4i", 0.2537, 0, 0.7614], ["Na", "2a", 0, 0, 0], ["Am", "2d", 0, 0.5, 0.5], ["Cl", "4i", 0.2501, 0, 0.3355], ["Cl", "8j", 0.0469, 0.2511, 0.7942]], "relaxed_in": "r²SCAN+rVV10", "starting_structure": "a guess, made by putting other elements into another crystal's structure, with its cell estimated from like compounds, by learned potentials and a fit to DFT's volumes"}, "ground_state": {"method": "r²SCAN+rVV10", "program": "our DFT code", "energy_above_hull_meV_per_atom": 38, "magnetic_order": "antiferromagnetic", "kind_of_order_is_decided_in_this_method": false}, "notes_on_the_results": {"notes": ["The remaining notes are on the crystal's structure and ground state.", "The crystal's relaxation began in space group Fm-3m with 10 atoms in the primitive cell, and didn't keep that symmetry.", "The magnetic order is undecided, since a start with parallel spins from this structure ends lower.", "Against the structure on which the magnetic orders were first compared, the lowest one's relaxation strains the crystal by up to 3.0% and shifts atoms by up to 0.61 Å.", "Relaxed from the crystal's structure, a start with parallel spins ends as low or lower, so the magnetic order is in doubt."]}, "run_times": {"this_property": ["Our DFT code, r²SCAN+rVV10 single point with Bader charges (20 atoms, 64 k-points, spin-polarised): 64 s on 16 vCPUs (Intel Xeon)."]}}